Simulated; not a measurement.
{"formula": "NaLi2Sc3S6", "space_group": "C2/m", "property": "spin–orbit splittings at the band edges", "method": {"name": "r²SCAN with spin–orbit coupling", "program": "dft", "known_error": "In our tests on 11 semiconductors with no atom heavier than tellurium, r²SCAN's split-off energies were typically 5% under the measured ones (in Carrier and Wei, arXiv:cond-mat/0403409), while its gaps are usually too narrow, and its spin splittings have had only one test against measurement (Sakano et al., arXiv:1205.3005)."}, "notes": ["The bands, and so the gap, were made self-consistent with spin–orbit coupling, with no atom moved.", "The crystal has an inversion, which with time reversal keeps every level twofold, so no band's spins are split.", "Coordinates of k are in the reciprocal axes of the conventional cell.", "The remaining notes are on the crystal's structure and ground state.", "The gap in r²SCAN is typically 20 to 30% too narrow, by our tests."], "values": {"r²SCAN_gap_without_the_coupling_eV": 1.95, "r²SCAN_gap_with_the_coupling_eV": 1.92, "valence_top_at": "Γ", "conduction_bottom_at": "zone-boundary point k = (1, 0, 0)", "valence_spin_splitting_meV": 0, "valence_spin_splitting_coefficient_α_eV_Å": 0, "conduction_spin_splitting_meV": 0, "conduction_spin_splitting_coefficient_α_eV_Å": 0}, "structure": {"cell": {"a": 16.499, "b": 3.72, "c": 7.589, "beta": 104.89}, "sites": [["Na", "2a", 0, 0, 0], ["Li", "4i", 0.331, 0, 0.6627], ["Sc", "2c", 0, 0, 0.5], ["Sc", "4i", 0.3328, 0, 0.1683], ["S", "4i", 0.1637, 0, 0.5908], ["S", "4i", 0.1725, 0, 0.075], ["S", "4i", 0.4958, 0, 0.2655]], "relaxed_in": "r²SCAN", "starting_structure": "a calculated one from the Alexandria database"}, "ground_state": {"method": "r²SCAN", "program": "dft", "energy_above_hull_meV_per_atom": 10, "magnetic_order": "none"}, "notes_on_the_results": {"notes": ["Without the coupling, the valence edge at Γ has three levels within 206 meV. With it, the second pair of levels there lies 54 meV lower than the first, and the third 248 meV lower. The closest fit to one threefold level has a split-off energy of 97 meV. That doesn't count as a value, since unrelated levels can fit an energy so far under their spread by chance.", "Without the coupling, the conduction edge isn't a threefold level that lies clear of the other bands, so it gets no split-off energy."]}, "run_times": {"this_property": ["r²SCAN+SOC single point with band energies (12 atoms, 36 k-points, with a search for the band edges over many further k-points): 10 s on 16 vCPUs (Intel Xeon)."]}}